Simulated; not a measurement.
{"material": "amorphous Ge₀.₇Si₀.₃O₂ on 4H-SiC", "family": "amorphous insulators on GaN and silicon carbide", "design": {"channel": "4H-SiC", "host": "Ge", "guest": "Si", "share": 0.3, "nitrogen": 0}, "what": "band alignment of amorphous Ge₀.₇Si₀.₃O₂ on 4H-SiC(0001)", "method": "The line-up is the mean of 10 stacks in r²SCAN, and the insulator's edges are the median of 6 vibrating cells in dielectric-dependent PBE0. All were quenched with the learned potential PET-MAD. The channel's edges are HSE06's, with spin–orbit coupling. The code is our DFT code, but for the channel's lattice and spin–orbit shift and the permittivity, which are VASP's. The interfaces are abrupt, with no interlayer. A stack has a gap if r²SCAN gives it over 0.3 eV at its one k-point. The others are averaged in, and the barriers are unsound if they are the majority. The optical permittivity is from r²SCAN in VASP.", "check_against_measurements": {"summary": "Barriers for holes were compared with 18 photoemission values from three groups, mostly of simple oxides on GaN. A change of insulator within one group's values was 0.63 eV off, against 1.03 eV for predicting no change, but among the metal oxides alone it was hardly better than predicting no change. Barriers for electrons failed the same check (1.6 eV off, no better than no change), and oxynitrides, the interface's own dipole and the other properties are unchecked.", "properties": {"barrier for holes": {"bar": "missed, with an error in a change of 0.63 eV, where 0.5 was allowed and predicting no change gives 1.03", "least_change_taken_as_resolved": "0.65 eV"}}, "failed": {"barrier for electrons": "an error in a change of 1.63 eV, against a bar of 0.50 and 1.60 for predicting no change"}}, "known_limit": "Against 12 measured cases on GaN and SiC, ten of this method's conduction edges were within about 0.8 eV, as often high as low. MgO's was about 3 eV too low, and that of an oxide of Al and Ti 1.5 eV too high. So a change in the barrier for electrons between insulators was no better than predicting none.", "caveats": ["By our own rule, a cell is partly crystallised if its cations' strongest Bragg peak is over half a perfect crystal's. Glassy ones have 0.15 to 0.4 of it, and some lie between.", "The hybrid's gaps of these glasses can miss those of real films by about 2 eV either way. Silica's is 9.9 eV against a measured 8.9 (Afanas'ev and Stesmans, 2000), and MgO's barriers on GaN are 2.3 eV for holes and 0.1 for electrons, against a measured 1.2 and 2.8 (Supardan and colleagues, 2019)."], "percent_of_stacks_with_a_gap": 80.0, "channel_gap_ev": 3.137, "values": {"electron_barrier_ev": 0.499, "hole_barrier_ev": 3.811, "insulator_gap_ev": 7.448, "density_g_cm3": 3.104, "optical_permittivity": 2.358}, "standard_errors_of_sampling": {"electron_barrier_ev": 0.178, "hole_barrier_ev": 0.181, "insulator_gap_ev": 0.169, "density_g_cm3": 0.033, "optical_permittivity": 0.018}, "partly_crystallised_but_counted_with_the_rest": {"stacks": "0 of 10", "cells_of_the_glass": "0 of 6"}, "definitions": "The barrier for holes is the channel's valence edge less the insulator's, and that for electrons is the insulator's conduction edge less the channel's. By our own rule, the glass's valence edge passes over one filled level for every 20 anions, which in oxides usually puts it 0.2 to 0.7 eV under the highest, and with nitrogen can put it further. Its conduction edge passes over up to as many empty levels that are spread over fewer than ten atoms.", "run_times": ["r²SCAN and HSE06 on the channel's crystal in our DFT code (8 atoms): 8 s on 16 vCPUs (Intel Xeon).", "melt, quench and vibrations of the glass with PET-MAD, 6 runs (111 atoms): 1,515 to 1,641 s each on 4 vCPUs (AMD EPYC).", "r²SCAN relaxation of the glass in our DFT code, 6 runs (111 atoms): 100 to 684 s each on 16 vCPUs (AMD EPYC).", "levels of the glass in our DFT code, once with HSE06 and twice with dielectric-dependent PBE0, 6 runs (111 atoms): 326 to 715 s each on 16 vCPUs (AMD EPYC, Intel Xeon).", "melt and quench of the insulator on the channel with PET-MAD, 10 runs (288 atoms): 1,111 to 2,542 s each on 16 vCPUs (AMD EPYC).", "r²SCAN relaxation of the stack in our DFT code, 10 runs (384 atoms): 179 to 761 s each on 16 vCPUs (AMD EPYC, Intel Xeon)."]}